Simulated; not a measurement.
{"formula": "ZnNiPt2O6", "space_group": "Cmmm", "property": "relaxed structure and formation energy", "method": {"name": "r²SCAN+U (U = 2.4 eV on Ni)", "program": "our DFT code", "known_error": "On oxides and halides with a U in our tests, it missed measured formation enthalpies by 0.03 eV per atom and volumes by 1% on average. Its competing phases and elements may have used one too. Put on one zero, their energies agreed within 0.13 meV per atom in nine of ten, but about one magnetic run in fifty ended in another state."}, "notes": ["A learned potential took the relaxation's first steps, and DFT finished it. No distortion of lower symmetry was looked for, except any that an order of spins or orbitals brings, so the crystal may be unstable against one.", "The values with spin–orbit coupling rest on a further run, with no atom moved. All the others leave it out. In our tests on six compounds, our DFT code and VASP differed by 0.01 eV per atom on average in the coupling's effect on the formation energy.", "The hull is built from a list of measured and predicted phases of these elements, in the same method. Most of those were relaxed by a learned potential and then loosely by DFT, which in a few left the potential's cell as it was.", "The energies of the metals with a U, and of O₂, F₂ and Cl₂, each have a shift that is fitted to measured formation enthalpies.", "A label such as O1 counts that element's sites, in the structure's order.", "The formation energy is relative to hcp Zn, Ni's fitted energy, fcc Pt and O₂'s fitted energy.", "Our list of phases has no other structure of this formula, so none was compared.", "In a compound of low-spin Fe, Co or Ni without moments, the gap in r²SCAN+U can be too wide as well as too narrow."], "values": {"formation_energy_eV_per_atom": -1.005, "energy_above_hull_meV_per_atom": 51, "band_gap_eV": 1.19, "gap_is_direct": false, "least_direct_gap_eV": 1.57, "density_g_per_cm3": 9.55, "volume_Å3_per_atom": 10.61, "magnetic_order": "none", "formation_energy_with_spin_orbit_eV_per_atom": -1.021, "band_gap_with_spin_orbit_eV": 1.23, "least_direct_gap_with_spin_orbit_eV": 1.58, "dimensions_of_bonding": 3, "is_polar": false, "nearest_neighbours_Å": {"Ni–O": 1.84, "Pt–O": 2.01, "Zn–O": 2.11}, "neighbours": {"Zn": "8 O (4 at 2.11 and 4 at 2.43 Å) [distorted ZnO₈ cube]", "Ni": "4 O at 1.84 Å [NiO₄ square, angles 84 to 96°]", "Pt": "6 O at 2.01 Å [PtO₆ octahedron, angles 78 to 102°]", "O1": "2 Pt at 2.01 Å and 2 Zn at 2.11 Å", "O2": "1 Ni at 1.84 Å, 2 Pt at 2.01 Å and 1 Zn at 2.43 Å"}, "shortest_distances_of_other_pairs_Å": {"Zn–Zn": 3.14, "Ni–Ni": 3.14, "Pt–Pt": 3.14, "Zn–Pt": 3.38, "Ni–Pt": 3.38, "Zn–Ni": 3.47}, "lowest_mixture_of_other_formulas": [{"formula": "ZnNiPtO4", "space_group": "Imma", "share_of_atoms": 0.7, "formation_energy_eV_per_atom": -1.198, "structure_is_from": "Alexandria"}, {"formula": "PtO2", "space_group": "Pnnm", "share_of_atoms": 0.3, "formation_energy_eV_per_atom": -0.724, "structure_is_from": "the Materials Project"}], "energy_above_that_mixture_meV_per_atom": 51}, "structure": {"cell": {"a": 6.932, "b": 9.758, "c": 3.136}, "sites": [["Zn", "2a", 0, 0, 0], ["Ni", "2b", 0.5, 0, 0], ["Pt", "4f", 0.25, 0.25, 0.5], ["O", "4j", 0, 0.1448, 0.5], ["O", "8p", 0.1971, 0.3739, 0]], "relaxed_in": "r²SCAN+U (U = 2.4 eV on Ni)", "before_relaxation": {"source": "a calculated one, made by putting other elements into a structure from the Materials Project or the Crystallography Open Database and relaxing it with the learned potential PET-OMat", "space_group": "Cmmm", "cell": {"a": 7.052, "b": 9.909, "c": 3.178}, "sites": [["Zn", "2a", 0, 0, 0], ["Ni", "2b", 0.5, 0, 0], ["Pt", "4f", 0.25, 0.25, 0.5], ["O", "4j", 0, 0.1464, 0.5], ["O", "8p", 0.1996, 0.373, 0]]}}, "notes_on_the_results": {"notes": ["Through its 8 O, Zn shares edges with 2 Zn, 2 Ni and 8 Pt. Through its 4 O, Ni shares edges with 2 Zn, and corners with 8 Pt. Through its 6 O, Pt shares edges with 4 Zn and 2 Pt, and corners with 4 Ni and 2 Pt (Pt–O–Pt 119°).", "The relaxed crystal is itself among the listed phases, one from our own calculations.", "This is the lowest state found from five collinear starts. With the two compared states relaxed and with the full k-points, this state lies 645 meV per Ni below parallel spins.", "Occupations of the d shells' natural orbitals, out of 1 for each spin, with U = 2.4 eV on Ni: Ni, 0.99, 0.98, 0.97, 0.93, 0.38 in both spins.", "The band gap is indirect, from Γ to a point near k = (0, 0.67, 0.5). The least direct gap lies at a point near k = (0, 0.74, 0.5). Here k is in the reciprocal axes of the conventional cell."]}, "run_times": {"relaxation_and_ground_state": ["Our DFT code, r²SCAN+U single point, 10 runs: from 7 s (10 atoms, 72 k-points, light settings) to 27 s (20 atoms, 72 k-points, spin-polarised, light settings) on 4 vCPUs (AMD EPYC), summing to 2.8 min.", "Our DFT code, r²SCAN+U relaxation (10 atoms, 105 k-points, 6 steps): 13 s on 4 vCPUs (AMD EPYC).", "Our DFT code, r²SCAN+U relaxation, 3 runs (10 atoms, spin-polarised): from 16 s (144 k-points, 7 steps) to 24 s (336 k-points, 2 steps) on 16 vCPUs (AMD EPYC), summing to 58 s.", "Our DFT code, r²SCAN+U single point with band energies, 2 runs (10 atoms, 384 k-points): 14 s (bands at 19 k-points) and 16 s (bands at 103 k-points) on 4 vCPUs (AMD EPYC).", "Our DFT code, r²SCAN+U+SOC single point with band energies (10 atoms, 72 k-points, bands at 13 k-points): 56 s on 4 vCPUs (AMD EPYC).", "Together these used 33 vCPU-minutes."]}}